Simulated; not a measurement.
{"formula": "CsRbBiF6", "space_group": "P-31c", "property": "magnetic ground state among collinear orders", "method": {"name": "r²SCAN", "program": "dft", "known_error": "On insulators without a U in our tests, it told rightly whether a magnet has a net moment or is an antiferromagnet in 124 of 135, missed measured ordered moments by 0.4 μB on average, and gave an order to 9 of 22 that really have none. Its competing phases and elements may have used any of our builds. Put on one zero, their energies agreed within 0.13 meV per atom in nine of ten, but about one magnetic run in fifty ended in another state."}, "notes": ["The moments are spins alone, and a site's is that within a sphere whose radius is about 0.4 of its atom's shortest bond.", "The values leave out spin–orbit coupling."], "caution": "Some of these results are doubtful; see the notes after them.", "structure": {"cell": {"a": 6.892, "c": 10.724}, "sites": [["Cs", "2b", 0, 0, 0], ["Rb", "2c", "1/3", "2/3", 0.25], ["Bi", "2d", "2/3", "1/3", 0.25], ["F", "12i", 0.0721, 0.4092, 0.6404]], "relaxed_in": "r²SCAN", "starting_structure": "a calculated one from the Alexandria database"}, "values": {"magnetic_order": "antiferromagnetic", "kind_of_order_is_decided_in_this_method": true, "net_moment_μB_per_formula_unit": 0.0, "site_moments_μB": {"Bi": [0.14, -0.14], "F": [0.12, -0.12]}, "list_of_orders": [{"order": "the ground state's order (spins opposed in 1/3 of the F–F pairs at 3.59 Å and 2/3 at 4.07 Å)", "energy_meV_per_magnetic_atom": -0.2}, {"order": "spins opposed in all of the F–F pairs at 3.59 Å and none at 4.07 Å", "energy_meV_per_magnetic_atom": -0.2}, {"order": "spins opposed in half of the F–F pairs at 3.59 Å and 2/3 at 4.07 Å", "energy_meV_per_magnetic_atom": -0.1}, {"order": "spins opposed in 2/3 of the F–F pairs at 3.59 Å and 2/3 at 4.07 Å", "energy_meV_per_magnetic_atom": -0.1}, {"order": "parallel spins", "energy_meV_per_magnetic_atom": 0}]}, "ground_state": {"method": "r²SCAN", "program": "dft", "energy_above_hull_meV_per_atom": 74}, "notes_on_the_results": {"notes": ["By their coarse meshes of k-points, the list's energies can be several meV off.", "Spins are parallel out to 3.10 Å, and opposed in 1/3 of the F–F pairs at 3.59 Å and in 1/3 at 3.98 Å. Each spin is spread over several atoms or lies between them. The spin density's absolute value adds up to 1.11 μB per formula unit, and the moments within atomic spheres, without their signs, to 0.87. The state that counts as parallel spins has a net moment of 1.00 μB per formula unit.", "This is the lowest state found from 11 collinear starts. The list's distances and energies, per Bi or F atom, are from rougher runs with fewer k-points, on the structure relaxed from parallel spins. With the full k-points, and relaxed only where that promised a gain, this state lies 0.2 meV per Bi or F atom below parallel spins. Relaxing this order promised next to no gain, so its structure is the one to which the parallel start relaxed. The list leaves out the starts that lost their opposed spins, or that were compared only on other k-points, and some higher states.", "The ground state's band edges weren't searched for again with spin–orbit coupling, so its gap with that may be too wide.", "Where a spin is spread over several atoms, as here, the gap in r²SCAN was typically about half of HSE06's in our tests.", "By the formula's charges, its Bi has a partly filled s shell, so in the real crystal those ions may split into two valences, and have no moments. In our tests the lowest forms of BaBiO₃, SrBiO₃ and BiO₂ had two Bi sites and no moments."]}}